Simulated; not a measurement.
{"formula": "Ca5(PO4)3Cl", "space_group": "P6_3/m", "property": "large polarons", "method": {"name": "r²SCAN, by Fröhlich's model and Feynman's solution of it, from the band masses, the Born charges and the vibrations at Γ", "program": "dft", "known_error": "In our tests on six simple semiconductors and halides, the electrons' coupling lay within 20% of the value that follows from measurements in five (listed by Devreese, arXiv:cond-mat/0004497) and was half of it in CuCl (whose measured phonon we took from memory), and holes, edges of d or f bands and compounds of Pb, Bi or Po weren't tested."}, "notes": ["Masses are in electron masses, at the polar phonons' energy from each band edge, and α is the Fröhlich coupling. The model leaves out short-range forces, which can trap a carrier whatever its α.", "The remaining notes are on the crystal's structure and ground state.", "The gap in r²SCAN is typically 20 to 30% too narrow, by our tests."], "caution": "Some of these results are doubtful; see the notes after them.", "values": {"electron_frohlich_coupling": null, "electron_polaron_binding_meV": null, "electron_polaron_mass_m_e": null, "hole_frohlich_coupling": null, "hole_polaron_binding_meV": null, "hole_polaron_mass_m_e": null, "mean_longitudinal_polar_phonon_meV": null}, "structure": {"cell": {"a": 9.709, "c": 6.674}, "sites": [["Ca", "4f", "1/3", "2/3", 0.0046], ["Ca", "6h", 0.2627, 0.0167, 0.25], ["P", "6h", 0.4121, 0.3792, 0.25], ["O", "6h", 0.1458, 0.6472, 0.25], ["O", "6h", 0.5344, 0.131, 0.25], ["O", "12i", 0.0855, 0.3554, 0.5644], ["Cl", "2b", 0, 0, 0]], "relaxed_in": "r²SCAN", "starting_structure": "a calculated one from the Materials Project"}, "ground_state": {"method": "r²SCAN", "program": "dft", "energy_above_hull_meV_per_atom": 0, "magnetic_order": "none"}, "notes_on_the_results": {"notes": ["A polar vibration is so soft that the coupling depends on small errors in the forces. The lowest polar one lies at 22 cm⁻¹, and its kinetic energy is 84% Cl and 13% O. Adding (2.5 meV)² to the square of each vibration's energy changes the coupling by more than our limit of 8%.", "ε∞ is 2.88 and ε₀ is 11.5, and 1/ε∞ − 1/ε₀, as a mean over directions, is 0.260. The longitudinal polar modes that screen most lie between 20 and 139 meV. One mean stands for them only roughly. Of all this, only ε∞ counts as a value.", "Electrons, at Γ: the conductivity mass is 0.53, and α uses ⟨√m⟩² = 0.53. Summed over the polar modes, α is 3.66, and with a mean phonon of 45 meV the length √(ħ/2mω) is 12.6 Å. The polaron is bound by 173 meV, and its mass is 1.2. None of these numbers for the electrons counts as a value, since they rest on that soft vibration.", "Holes, at M: the conductivity mass is 0.48, and α uses ⟨√m⟩² = 5.1. Summed over the polar modes, α is 11.27, and with a mean phonon of 45 meV the length √(ħ/2mω) is 4.0 Å. The polaron is bound by 742 meV, and its mass is 2.1. With the band's anisotropy, the coupling is taken to add to the polaron's mass as α = 5.22 would in a round band. By direction and band, the masses run from about 1.9 to 44 or more, so one mass stands for them only roughly. The polaron's binding and mass are unsure, since so strongly coupled a carrier may well trap itself and hop, which a large polaron's model doesn't describe. None of these numbers for the holes counts as a value, since they rest on that soft vibration, and since in some directions their band turns back short of the energy at which its mass is fitted, which can make the conductivity mass several times too light.", "The lowest vibration at Γ, at 22 cm⁻¹, is too near zero to tell whether the crystal would distort."]}, "run_times": {"this_property": ["r²SCAN DFPT Γ-point phonons, permittivity and Born charges with their ground state (42 atoms, 36 k-points, further k-points of its own for the field's response): 2.0 min on 16 vCPUs (AMD EPYC).", "r²SCAN single point with band energies, 2 runs (42 atoms, 36 k-points): 27 s (bands at 49 k-points) and 40 s (bands at 91 k-points) on 16 vCPUs (AMD EPYC).", "Together these used 50 vCPU-minutes."]}}